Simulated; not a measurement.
{"formula": "Ba2CaSnSe4", "space_group": "P2/m", "property": "lattice thermal conductivity", "of": {"temperature_K": 300}, "method": {"name": "harmonic phonons by finite displacements in r²SCAN+rVV10", "program": "Our DFT code for the forces and phonopy 4.13 for the interpolation, with our own scripts for the force constants and sums", "known_error": "In our tests of r²SCAN, 11 of 136 crystals with a measured structure had an imaginary mode, and in 7 crystals whose lowest mode was at 20i to 73i cm⁻¹, VASP's lay within 9 cm⁻¹ of it."}, "notes": ["Wavevectors q are in the reciprocal axes of the conventional cell.", "The values leave out spin–orbit coupling.", "The remaining notes are on the crystal's structure and ground state.", "The gap in r²SCAN+rVV10 is typically 20 to 30% too narrow, by our tests."], "caution": "Some of these results are doubtful; see the notes after them.", "values": {"conductivity_W_per_m_K": null}, "structure": {"cell": {"a": 7.681, "b": 4.445, "c": 7.739, "beta": 109.38}, "sites": [["Ba", "1a", 0, 0, 0], ["Ba", "1f", 0, 0.5, 0.5], ["Ca", "1e", 0.5, 0.5, 0], ["Sn", "1g", 0.5, 0, 0.5], ["Se", "2m", 0.2748, 0, 0.7617], ["Se", "2n", 0.2724, 0.5, 0.2532]], "relaxed_in": "r²SCAN+rVV10", "starting_structure": "a calculated one from the Alexandria database"}, "ground_state": {"method": "r²SCAN+rVV10", "program": "our DFT code", "energy_above_hull_meV_per_atom": 75, "magnetic_order": "none"}, "notes_on_the_results": {"notes": ["No conductivity was calculated, since the Boltzmann equation needs every phonon to be real.", "There are imaginary modes at 2 of the 8 wavevectors that were calculated. The lowest calculated mode is 33i cm⁻¹ at q = (0, 1/2, 0). It has 50% of its kinetic energy on Sn, 34% on Se and 15% on Ba. Sn moves furthest. So the crystal would distort at 0 K, unless zero-point motion prevents it. Heat can make such a structure stable, which harmonic phonons can't show."]}, "run_times": {"this_property": ["Our DFT code, r²SCAN+rVV10 single point, 25 runs (8 atoms, 96 k-points): 20 to 32 s each on 4 vCPUs (AMD EPYC), summing to 11 min.", "Our DFT code, r²SCAN+rVV10 single point, 53 runs (16 atoms, 48 k-points): 10 to 22 s each on 16 vCPUs, summing to 15 min.", "Our DFT code, r²SCAN DFPT permittivity and Born charges with their ground state (8 atoms, 54 k-points, further k-points of its own for the field's response): 30 s on 16 vCPUs (AMD EPYC).", "phonopy, phonon spectrum and thermal properties from given force constants (8 atoms): 2 s on 4 vCPUs (AMD EPYC).", "phonopy, phonon density of states from given force constants (8 atoms): 2 s on 4 vCPUs (AMD EPYC).", "Together these used 4.9 vCPU-hours."]}}